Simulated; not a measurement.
{"formula": "TbAl4", "space_group": "Imma", "property": "Seebeck coefficient against doping and temperature", "of": {"carriers": "electrons"}, "method": {"name": "Boltzmann equation at a constant relaxation time, on r²SCAN's bands with spin–orbit coupling", "program": "VASP 6.6.1 and BoltzTraP2 26.3.1", "known_error": "In our tests on six undoped semimetals at 300 K, it had the wrong sign in four, and missed the measured coefficients by 9 to 177 μV/K. In later tests with our DFT code on ScAs and WSi₂, whose bands overlap by over 1 eV, it had the right signs, and missed their small coefficients by up to 7 μV/K. Our only test on a doped crystal whose bands overlap by over 0.1 eV in r²SCAN was Cu₃SbSe₄, which is really a semiconductor, and there it missed measured coefficients by up to 340 μV/K."}, "notes": ["The bands are VASP's, with its own PAW files, since our DFT code can't give spin–orbit coupling with the PAW files that we made to hold 4f in the core. So their gap without the coupling can differ from the ground state's.", "Each mass is that of one parabolic band with as many electrons and the same conductivity or Seebeck coefficient. Those are of the electrons alone, and count the undoped crystal's own among them.", "The values without an axis are for grains of all orientations side by side.", "While one sign of carrier conducts, the coefficient depends on how the relaxation time changes with energy, and not on its length. The second set of values has scattering in proportion to the density of states, which in doped crystals missed measurements by more, nearly always falling short, and sometimes had the wrong sign. Among undoped semimetals it had the measured sign in CoSi, NbP, NbAs, TaAs and ScAs, but on r²SCAN's bands not in Fe₂VAl.", "Doping only moves the Fermi level in the static crystal's bands, which is crude at 10²¹ per cm³. Phonon drag and polarons are left out, and whether the crystal can be so doped or so heated isn't calculated.", "The remaining notes are on the crystal's structure and ground state.", "Tb is calculated as trivalent, with its 4f electrons held in the core, so their moment and levels are left out. Its PAW file is pslibrary's, regenerated with an added f projector that was set by agreement with VASP."], "caution": "Some of these results are doubtful; see the notes after them.", "values": {"seebeck_coefficient_microvolt_per_K": null}, "structure": {"cell": {"a": 4.405, "b": 6.258, "c": 13.672}, "sites": [["Tb", "4e", 0, 0.25, 0.3875], ["Al", "4a", 0, 0, 0], ["Al", "4e", 0, 0.25, 0.6134], ["Al", "8h", 0, 0.0366, 0.8019]], "relaxed_in": "r²SCAN", "starting_structure": "a calculated one from the Materials Project"}, "ground_state": {"method": "r²SCAN", "program": "our DFT code", "energy_above_hull_meV_per_atom": 13, "magnetic_order_without_4f_moments": "none"}, "notes_on_the_results": {"notes": ["The interpolation misses further points by about 28 meV and puts a band edge 50 meV beyond every calculated level, which is more than our check allows. So the figures are only a guide, and aren't counted as this crystal's values.", "The undoped crystal's own electrons and holes change the coefficient by 10 μV/K or more up to 10²¹ per cm³ at 300 K, up to 10²¹ at 600 K and up to 10²¹ at 900 K, and the second set's often at heavier doping and lower temperature too. Those values, of which some even have their sign reversed, hang on the overlap, and on giving electrons and holes the same relaxation time. r²SCAN can close a real gap.", "The bands have an overlap of 1.16 eV, against an overlap of 1.01 eV without spin–orbit coupling. A narrow gap or an overlap can change much with the method, and these results with it. The 4f electrons of Tb are held in the core. That leaves out their moments, which would scatter the carriers, and their levels, which may lie in the gap and trap them.", "Within 0.3 eV of their bottom, the conduction bands have minima at a point near k = (0.07, 0, 1) (2 valleys). Here k is in the reciprocal axes of the conventional cell. Valleys with a barrier of under 15 meV between them count as one.", "BoltzTraP2 interpolated the bands from 757 k-points that symmetry leaves distinct, and misses further points in and around the overlap by about 28 meV.", "If the real crystal has a gap, even HSE06 may leave it too narrow or closed, since the structure was relaxed without one, which can move the bonds that set it.", "The undoped values hang on the overlap, and the coefficient above all on the assumption that electrons and holes have the same relaxation time. At 300, 600 and 900 K the two sets disagree even in its sign, so the bands alone don't settle it.", "The highest power factor is sought among the dopings of 10¹⁷ to 10²¹ per cm³ that give the coefficient the carriers' own sign, and leave the Fermi level within 0.5 eV of the overlap. At 300, 600 and 900 K it is still rising at one of those limits. At 300, 600 and 900 K its coefficient is under 100 μV/K in size, so the carriers' own conduction of heat would leave a poor thermoelectric."]}, "run_times": {"this_property": ["VASP, r²SCAN single point, 2 runs (10 atoms): 70 s (24 k-points, light settings) and 2.9 min (243 k-points) on 4 vCPUs (AMD EPYC).", "VASP, r²SCAN single point with band energies (10 atoms, 240 k-points, bands at 120 k-points): 2.8 min on 16 vCPUs (AMD EPYC).", "VASP, r²SCAN+SOC single point with band energies, 4 runs (10 atoms, 320 k-points): from 17 min (bands at 42 k-points) to 29 min (bands at 240 k-points) on 16 vCPUs, summing to 94 min.", "BoltzTraP2, band interpolation and Boltzmann transport (10 atoms, 12 bands, 757 irreducible k-points): 25 s on 4 vCPUs (AMD EPYC).", "BoltzTraP2, band interpolation and search for valleys (10 atoms, 12 bands, 757 irreducible k-points): 19 s on 4 vCPUs (AMD EPYC).", "Together these used 26 vCPU-hours."]}}